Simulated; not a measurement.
{"formula": "Fe3Al9Si", "space_group": "P6_3/mmc", "property": "surface energy and work function", "of": {"face": "(1 0 -1 1)", "terminations": ["Fe2Si, with 2 Al at 0.67 Å beneath it as cut", "2 Al, with Al at 0.12 Å beneath it as cut"]}, "method": {"name": "r²SCAN on a slab", "program": "dft", "known_error": "In our r²SCAN tests on four faces of Fe and Ni, work functions were 0.25 to 1.0 eV too low, and Fe's mean surface energy matched measurement; other magnets' are untested."}, "notes": ["The slab was started in the crystal's magnetic order, and no other was tried at the face.", "The surface stress is rough: in our test on one face of a metal, it went from 0.8 to 1.9 N/m with the mesh and the thickness.", "The moments are sizes, for each element's outermost atoms, however deep those lie. Each is within a sphere whose radius is about 0.4 of its atom's shortest bond, so a change in that bond at the face changes the value by that alone.", "The cut breaks 30.0 Al–Al (2.74 to 2.96 Å), 16.4 Fe–Al (2.38 to 2.65 Å), 4.1 Al–Si (2.62 Å), 4.1 Fe–Si (2.43 Å) and 2.7 Fe–Fe (2.69 Å) bonds per nm², for the two new faces together.", "The slab's two sides differ, so its energy and stress are their means, and any pair of numbers is in the order of the terminations.", "The slab is bare and stoichiometric. A learned potential (PET-OMat) chose its cut and starting positions, from which r²SCAN relaxed it, with its middle held. A reconstruction may have been missed, and no other thickness was tried.", "The remaining notes are on the crystal's structure and ground state.", "r²SCAN can give a metal moments that are too large, or that the real one lacks, and can choose the wrong order."], "values": {"mean_surface_energy_J_per_m2": 1.5, "work_function_eV": [4.32, 4.39], "mean_tensile_surface_stress_averaged_over_directions_N_per_m": 1.7, "outer_atoms_move_out_from_slab_middle_A": [{"Fe": {"least": -0.21, "greatest": -0.02}, "Si": 0.06}, {"Al": -0.05}], "moment_within_spheres_of_topmost_atoms_μB": [{"Fe": 2.28}, {"Fe": 1.95}], "their_moment_within_spheres_in_the_crystal_μB": [{"Fe": 1.3}, {"Fe": 1.3}]}, "structure": {"cell": {"a": 7.417, "c": 7.502}, "sites": [["Fe", "6h", 0.1207, 0.2414, 0.25], ["Al", "6h", 0.4579, 0.9158, 0.25], ["Al", "12k", 0.2004, 0.4008, 0.5634], ["Si", "2a", 0, 0, 0]], "relaxed_in": "r²SCAN", "starting_structure": "a guess, made by putting other elements into another crystal's structure, and relaxing or resizing it with learned potentials", "slab": {"atoms": 78, "thickness_A": 14.6, "surface_cell": {"a": 7.42, "b": 10.55, "gamma": 69.4}}}, "ground_state": {"method": "r²SCAN", "program": "dft", "energy_above_hull_meV_per_atom": 0, "magnetic_order": "antiferromagnetic"}, "notes_on_the_results": {"notes": ["Another cut of this face gives 1.62 J/m², as the mean of its two sides."]}, "run_times": {"this_property": ["The learned potential PET-OMat, first guess at the structure, which DFT may not use (26 atoms): 9 s on 4 vCPUs (AMD EPYC).", "The learned potential PET-OMat, screening and relaxations of candidate slabs, 4 runs: from 52 s (at most 96 atoms, 1 face) to 2.6 min (at most 200 atoms, 8 faces) on 16 vCPUs, summing to 5.7 min.", "r²SCAN relaxation in a fixed cell, 4 runs (25 k-points, spin-polarised, cell with vacuum): from 69 s (52 atoms, 6 steps) to 4.8 min (78 atoms, 7 steps) on 16 vCPUs, summing to 9.4 min.", "r²SCAN single point, 7 runs (spin-polarised): from 24 s (26 atoms, 576 k-points) to 9.7 min (26 atoms, 896 k-points) on 16 vCPUs, summing to 30 min.", "Together these used 12 vCPU-hours.", "These runs were for 4 cuts of its faces together."]}}